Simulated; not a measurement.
{"formula": "NaS2", "space_group": "I-42d", "property": "point defect", "of": {"defect": "interstitial H"}, "method": {"name": "r²SCAN supercell at one k-point, searched from several starting structures in PBEsol, corrected for its size, and set against HSE06's band edges", "program": "VASP 6.6.1, with our DFT code for the band edges and the permittivity, and pydefect 0.10.1 for the correction"}, "notes": ["Charges from +1 to −1 were calculated, in a supercell of 48 atoms whose images lie 9.6 Å apart. There, at one mean-value k-point, away from Γ, VASP relaxed 13 defect structures with PBEsol, and then, with r²SCAN, the best at each charge that the defect held. A relaxation stops, often at its first step in the second functional, once it is predicted to gain under 4 meV more in the first or 8 meV in the second, and that gain is counted. One that runs out of steps may have up to 50 meV left. The size correction (after Kumagai and Oba) uses a static permittivity of 8.0 to 8.7 by axis.", "Only its likeliest places were calculated, so a lower one may have been missed. Only the nearest neighbours are listed, so longer bonds may be left out. HSE06 often makes so wide a gap too narrow, by a few tenths of an eV or, in the widest, by over 2 eV, so levels may lie further from one edge or both than is given, and one just inside the true gap may be missed. The edges' error also passes into the formation energies of charged states, and of those with a shallow or localised carrier.", "The remaining notes are on the crystal's structure and ground state.", "The gap in r²SCAN is typically 20 to 30% too narrow, by our tests."], "caution": "Some of these results are doubtful; see the notes after them.", "values": {"host_band_gap_eV": 3.09, "stable_charges": [1, 0, -1], "transition_levels": [{"charges": "+1/0", "above_valence_band_eV": 1.07, "below_conduction_band_eV": 2.02}, {"charges": "0/-1", "above_valence_band_eV": 1.34, "below_conduction_band_eV": 1.75}], "formation_energy_with_fermi_level_at_valence_band_top_eV": {"+1": 0.02, "0": 1.09, "-1": 2.44}, "formation_energy_with_fermi_level_in_mid_gap_eV": 0.89, "growth_for_these_energies": {"favours_the_defect": "most", "chemical_potentials_from_elements_at_0_K_eV": {"H": -0.71}, "in_equilibrium_with": ["H₂ gas at 1000 K and 1 bar"]}, "unpaired_electrons": {"+1": 0, "0": 1, "-1": 0}, "capture_of_a_carrier": {"charge_before": 0, "captures": "electron", "zero_phonon_line_eV": 1.75, "relaxation_energy_eV": 0.44, "mean_phonon_energy_meV": 41, "huang_rhys_factor": 10.7, "classical_barrier_to_nonradiative_capture_eV": 0.99, "emission_peak_if_radiative_eV": 1.31, "emission_width_at_300_K_eV": 0.39}}, "structure": {"cell": {"a": 9.622, "c": 11.714}, "sites": [["Na", "8c", 0, 0, 0.1747], ["Na", "8d", 0.2708, 0.25, 0.125], ["S", "16e", 0.0325, 0.2531, 0.2968], ["S", "16e", 0.1171, 0.6468, 0.6483]], "relaxed_in": "r²SCAN", "starting_structure": "a measured one from the Crystallography Open Database"}, "ground_state": {"method": "r²SCAN", "program": "our DFT code", "energy_above_hull_meV_per_atom": 0, "magnetic_order": "none"}, "notes_on_the_results": {"notes": ["Aligned by the mean electrostatic potential, HSE06's valence-band top lies 0.46 eV below r²SCAN's, and its conduction-band bottom 0.33 eV above r²SCAN's, whose gap is 2.31 eV with the supercell's settings. Unless it is said below, a deep level stays put while those edges move, so its depth changes by that edge's shift.", "At a charge of +1, it has 1 S at 1.36 Å. At a charge of 0, with one unpaired electron and 74% of the atoms' spin on two S, it has 1 S at 1.36 Å, and one S atom has moved 1.1 Å away from it. At a charge of −1, it has 1 S at 1.36 Å, and one S atom has moved 1.2 Å away from it.", "At a charge of 0 the defect can capture an electron from the conduction-band bottom, which frees 1.75 eV. The atoms then move, by 2.8 amu^½ Å in mass-weighted distance, and give 0.44 eV to phonons, so the emission peaks at 1.31 eV. Of that relaxation, 0.13 eV is the correction for the cell's size, mostly for the ions' polarisation beyond it. The motion and its forces are only those within the cell. By the forces that set off that motion, the phonons' mean energy is 41 meV, and so the Huang–Rhys factor is 11. That makes the band 0.31 eV wide at half its height in the cold, and 0.39 eV at 300 K. The two states' parabolas cross 0.99 eV up, which is the classical barrier to capture without light. Any error in HSE06's gap passes into these energies. Stiff modes rule the phonons' mean energy, so the Huang–Rhys factor is a lower bound. The electron is taken from its band's edge, though by this method it first traps itself in this crystal, by 0.69 eV, which would lower the zero-phonon line by as much. In our tests in GaN, this method's emission peaks were 0.15 to 0.9 eV too low.", "H is bonded at −1 as it is at +1, so it isn't a hydride there, and the two electrons are on the host.", "H₂ is taken as no richer than at 1000 K and 1 bar, and all else is at 0 K. Steam and hydrogen's other gaseous compounds are counted only as solids at 0 K, so in a crystal that hydrogen reduces easily the true formation energy is higher. With the Fermi level less than 0.65 eV below the conduction-band bottom its energy is below zero, so it would form until it had pushed the Fermi level back."], "on_the_method": {"known_error": "This sort of defect wasn't checked systematically, but donors' levels deeper than 0.1 eV were 0.4 eV from measured ones on average, and anion vacancies' 0.6 eV; formation energies were 0.5 eV off for Schottky and Frenkel pairs, nearly all in halides, and a like calculation of neutral oxygen vacancies was 0.8 eV off."}}, "run_times": {"this_property": ["Our DFT code, r²SCAN single point (24 atoms, 16 k-points): 11 s on 4 vCPUs (Intel Xeon).", "Our DFT code, HSE06 single point with band energies (24 atoms, 16 k-points, bands at 5 k-points): 3.3 min on 16 vCPUs (Intel Xeon).", "Our DFT code, r²SCAN single point with band energies (24 atoms, 45 k-points, bands at 4 k-points): 13 s on 4 vCPUs (Intel Xeon).", "Our DFT code, r²SCAN DFPT Γ-point phonons, permittivity and Born charges with their ground state (24 atoms, 3×3×3 k-mesh, further k-points of its own for the field's response): 56 s on 16 vCPUs (Intel Xeon).", "pydefect, finite-size charge corrections, 15 runs: 2 to 3 s each on 4 vCPUs (Intel Xeon), summing to 33 s.", "Its runs, timed or not, include those on the perfect crystal, and any on an element, but not those behind its hull of competing phases."]}}